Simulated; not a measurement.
{"formula": "Ca4Ag3Zn", "space_group": "Pmm2", "property": "Bader charges", "method": {"name": "r²SCAN, with Bader's analysis of the density", "program": "our DFT code", "known_error": "In our tests on over 100 crystals, our DFT code's and VASP's mean charges of an element differed by 0.01 e in the median, and by about 0.3 e at most, in perchlorates, where our DFT code's match a calculation with all the electrons."}, "notes": ["Sites are numbered by element in the order of the structure's list, and are given only where an element's atoms differ by 0.05 e or more.", "A Bader charge is not an oxidation state: in a salt it's usually smaller, and in an alloy it also counts how the atoms share the space.", "Our own script averages the atoms' charges, and gives any maximum of the density on a bond between two like atoms of a non-metal or metalloid to those atoms.", "Electrons between the atoms, as in an electride, count as an atom's unless the density has a maximum there."], "structure": {"cell": {"a": 4.105, "b": 4.562, "c": 11.386}, "sites": [["Ca", "1a", 0, 0, 0], ["Ca", "1b", 0, 0.5, 0.286], ["Ca", "1c", 0.5, 0, 0.5005], ["Ca", "1d", 0.5, 0.5, 0.7863], ["Ag", "1a", 0, 0, 0.717], ["Ag", "1b", 0, 0.5, 0.5692], ["Ag", "1c", 0.5, 0, 0.2086], ["Zn", "1d", 0.5, 0.5, 0.0759]], "relaxed_in": "r²SCAN", "starting_structure": "a calculated one from the Materials Project"}, "values": {"mean_charges_e": {"Ca": 1.34, "Ag": -1.4, "Zn": -1.16}, "charges_of_unlike_sites_e": {"Ag1": -1.35, "Ag2": -1.36, "Ag3": -1.48}, "mean_basin_volumes_Å3": {"Ca": 16.5, "Ag": 37.6, "Zn": 34.5}}, "ground_state": {"method": "r²SCAN", "program": "our DFT code", "energy_above_hull_meV_per_atom": 6, "magnetic_order": "none"}, "run_times": {"this_property": ["Our DFT code, r²SCAN single point with Bader charges (8 atoms, 432 k-points): 46 s on 4 vCPUs (AMD EPYC)."]}}